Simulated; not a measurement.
{"material": "AuCu on diamond(111)", "family": "contacts to diamond", "design": {"semiconductor": "diamond", "face": "(111)", "contact": "AuCu", "termination": null}, "name": "AuCu on diamond(111)", "semiconductor": "diamond", "semiconductor_face": "(111)", "contact": "AuCu", "contact_structure": "relaxed from COD 9004223", "contact_space_group": "P4/mmm", "spin": "none, so any magnetic order is left out", "terminating_element": null, "segregated_element": null, "method": "Periodic cells of alternating semiconductor and contact, each with two interfaces and its own orientation of the contact, which takes the strain. The learned potential PET-MAD chose each cell's endings and arrangement. Our DFT code then relaxed all but the semiconductor's middle in r²SCAN (PAW, 480 eV). A barrier joins r²SCAN's Fermi level to the bulk's HSE06 band edges through the electrostatic potential in that middle, with spin–orbit coupling in the valence edge. It and the interface energy are means of the cell's two interfaces. The interface energy is against the bulk semiconductor and the strained contact, whose strain energy is the learned potential's, at the chemical potentials given, which are in the middle of any range that is left free, and against the pure element for any added atoms. That with no reservoir has each cell at the potentials that favour it least, of those that the two crystals allow. A relaxation has settled once its forces are under 0.12 eV/Å and the next step promises under 0.03 eV, or once they are under 0.35 eV/Å and two steps have gained under 0.03 eV.", "check_against_measurements": {"summary": "This method failed its comparison with measurements on such contacts. Against published hole barriers of 38 contacts on bare or terminated diamond, it was 0.62 eV off (root mean square), and 0.31 eV too high on average. The difference between two contacts or terminations was 0.66 eV off, which ties with the 0.67 eV of predicting none. Compounds and interface energies are unchecked. That comparison came before terminated faces were made to keep their order, and a rerun of most of those cases was no better. The calculated gap is 5.30 eV, against a measured 5.47 (as quoted by Baumann and Nemanich, Journal of Applied Physics 83, 2072, 1998). So these values are this method's, and aren't known to be a real contact's.", "properties": {}}, "notes": ["every interface is clean and at 0 K; the search lets the outer 3 to 4 Å of each crystal mix, which for a reactive metal can take up most or all of the contact, as that may be only 11 Å thick", "the search is short and can miss the lowest arrangement, and the barriers have no image lowering or band bending", "the k-mesh is shifted to leave out the zone's centre, so states at a band's very edge aren't sampled; a negative barrier means that the Fermi level lies in the band, and its size is rough", "VASP supplied the band edges' small steps from the k-mesh to the true extrema, and the spin–orbit shift"], "electron_barrier_eV": 3.9, "hole_barrier_eV": 1.39, "hse06_band_gap_eV": 5.3, "interface_energy_J_per_m2": 4.52, "interface_energy_with_no_reservoir_J_per_m2": 4.56, "values_are": "means over the cells", "cells_without_a_result": 0, "barrier_standard_error_eV": 0.14, "barrier_standard_error_is": "from these cells' scatter", "chemical_potentials_against_the_elements_eV": {"C": 0.0, "Au": -0.06, "Cu": -0.06}, "cells": [{"contact_face": "(111)", "contact_strains_percent": [6.8, -6.5], "area_angstrom2": 32.9, "formula": "C108Au14Cu16", "electron_barrier_eV": 4.31, "hole_barrier_eV": 0.99, "interface_energy_J_per_m2": 4.25, "k_mesh": [6, 4, 1], "largest_force_eV_per_angstrom": 0.201, "relaxation_settled": true, "thickest_mixed_layer_angstrom": 0.0, "contact_atoms": 30, "contact_atoms_over_3.6_angstrom_from_the_semiconductors": 18, "structure_from_the_learned_potential": {"lattice_angstrom": [[0.0, 4.361, 0.0], [-7.553, 0.0, 0.0], [0.666, 1.099, 32.071]], "species": ["Au", "Au", "Au", "Au", "Cu", "Cu", "Cu", "Cu", "C", "C", "C", "C", "C", "C", "C", "C", "C", "C", "C", "C", "C", "C", "C", "C", "C", "C", "C", "C", "C", "C", "C", "C", "C", "C", "C", "C", "C", "C", "C", "C", "C", "C", "C", "C", "C", "C", "C", "C", "C", "C", "C", "C", "C", "C", "C", "C", "C", "C", "C", "C", "C", "C", "C", "C", "C", "C", "C", "C", "C", "C", "C", "C", "C", "C", "C", "C", "C", "C", "C", "C", "C", "C", "C", "C", "C", "C", "C", "C", "C", "C", "C", "C", "C", "C", "C", "C", "C", "C", "C", "C", "C", "C", "C", "C", "C", "C", "C", "C", "C", "C", "C", "C", "C", "C", "C", "C", "Cu", "Cu", "Cu", "Cu", "Au", "Au", "Au", "Au", "Cu", "Cu", "Au", "Au", "Cu", "Cu", "Au", "Au", "Cu", "Cu", "Au", "Au", "Cu", "Cu"], "cartesian_positions_angstrom": [[-2.505, 0.729, -12.692], [-6.283, 2.91, -12.692], [-2.537, 2.907, -10.727], [-6.314, 0.727, -10.728], [-3.798, 0.726, -10.47], [-0.02, 2.906, -10.466], [-5.039, 2.906, -10.477], [-1.263, 0.725, -10.476], [-5.027, 2.902, -8.464], [-1.253, 0.714, -8.463], [-3.782, 0.719, -8.459], [-2.513, 2.895, -8.447], [0.003, 2.901, -8.452], [-6.286, 0.727, -8.45], [-6.286, 3.63, -8.007], [-2.516, 1.437, -8.003], [-5.027, 1.452, -7.992], [-3.772, 3.628, -8.0], [-0.0, 1.445, -7.994], [-1.254, 3.624, -7.996], [-3.774, 3.628, -6.412], [-2.516, 1.452, -6.41], [-5.032, 1.449, -6.405], [-7.545, 1.449, -6.403], [-6.291, 3.63, -6.414], [-1.263, 3.629, -6.41], [-7.552, -0.009, -5.913], [-1.257, 2.175, -5.912], [-3.772, 2.176, -5.91], [-6.288, 2.178, -5.912], [-2.518, 4.359, -5.909], [-5.033, -0.005, -5.911], [0.006, -0.005, -4.365], [-2.519, 4.36, -4.363], [-3.775, 2.177, -4.364], [-6.292, 2.179, -4.367], [-1.258, 2.176, -4.365], [-5.036, -0.004, -4.365], [-3.778, 0.722, -3.855], [-5.034, 2.904, -3.854], [-1.255, 0.72, -3.857], [-2.517, 2.906, -3.854], [-6.292, 0.726, -3.855], [-7.551, 2.902, -3.854], [-3.777, 0.727, -2.313], [-5.036, 2.907, -2.313], [-1.259, 0.727, -2.313], [-2.518, 2.907, -2.313], [-6.294, 0.727, -2.313], [-7.553, 2.907, -2.313], [-2.518, 1.454, -1.799], [-3.777, 3.634, -1.799], [0.0, 1.454, -1.799], [-1.259, 3.634, -1.799], [-5.036, 1.454, -1.799], [-6.294, 3.634, -1.799], [-2.518, 1.454, -0.257], [-3.777, 3.634, -0.257], [0.0, 1.454, -0.257], [-1.259, 3.634, -0.257], [-5.036, 1.454, -0.257], [-6.294, 3.634, -0.257], [-1.259, 2.18, 0.257], [-2.518, 4.361, 0.257], [-6.294, 2.18, 0.257], [0.0, 4.361, 0.257], [-3.777, 2.18, 0.257], [-5.036, 4.361, 0.257], [-1.259, 2.18, 1.799], [-2.518, 4.361, 1.799], [-6.294, 2.18, 1.799], [0.0, 4.361, 1.799], [-3.777, 2.18, 1.799], [-5.036, 4.361, 1.799], [0.0, 2.907, 2.313], [-1.259, 0.727, 2.313], [-5.036, 2.907, 2.313], [-6.294, 0.727, 2.313], [-2.518, 2.907, 2.313], [-3.777, 0.727, 2.313], [-0.007, 2.91, 3.853], [-1.262, 0.726, 3.853], [-5.038, 2.909, 3.854], [-6.3, 0.725, 3.857], [-2.523, 2.91, 3.856], [-3.782, 0.726, 3.854], [-6.299, 3.63, 4.37], [-0.006, 1.456, 4.374], [-1.262, 3.635, 4.373], [-5.038, 1.456, 4.369], [-3.781, 3.635, 4.374], [-2.522, 1.453, 4.364], [-3.782, 3.641, 5.921], [-6.303, 3.633, 5.919], [-7.56, 1.46, 5.922], [-2.527, 1.449, 5.911], [-1.264, 3.634, 5.921], [-5.042, 1.455, 5.916], [-2.52, -0.002, 6.426], [-1.273, 2.181, 6.42], [-3.779, 2.184, 6.417], [-5.046, 0.003, 6.421], [-6.298, 2.18, 6.426], [-7.558, 4.365, 6.422], [-2.525, 0.005, 8.013], [-1.265, 2.181, 8.006], [-5.043, 0.003, 8.006], [-6.305, 2.189, 8.012], [-3.79, 2.181, 8.015], [-0.009, 4.361, 8.015], [-6.3, 0.731, 8.46], [-2.525, 2.908, 8.459], [-1.268, 0.732, 8.47], [-7.563, 2.906, 8.478], [-5.048, 2.916, 8.471], [-3.784, 0.723, 8.477], [-0.014, 2.907, 10.491], [-3.79, 0.727, 10.49], [-5.058, 2.921, 10.481], [-1.281, 0.741, 10.48], [-6.313, 0.741, 10.738], [-2.536, 2.921, 10.738], [-0.622, 3.994, 12.705], [-4.399, 1.814, 12.705], [-6.912, 1.807, 13.294], [-3.135, 3.987, 13.294], [-5.652, 3.992, 14.176], [-1.876, 1.812, 14.176], [-0.611, 4.001, 15.275], [-4.388, 1.82, 15.275], [-6.903, 1.824, 16.044], [-3.126, 4.004, 16.044], [-1.862, 1.825, 16.808], [-5.639, 4.005, 16.808], [-8.134, 4.008, 17.905], [-4.358, 1.827, 17.905], [-3.091, 4.008, 18.791], [-6.867, 1.828, 18.791]]}, "structure_relaxed_in_r2scan": {"lattice_angstrom": [[0.0, 4.361, 0.0], [-7.553, 0.0, 0.0], [0.675, 1.034, 32.093]], "species": ["Au", "Au", "Au", "Au", "Cu", "Cu", "Cu", "Cu", "C", "C", "C", "C", "C", "C", "C", "C", "C", "C", "C", "C", "C", "C", "C", "C", "C", "C", "C", "C", "C", "C", "C", "C", "C", "C", "C", "C", "C", "C", "C", "C", "C", "C", "C", "C", "C", "C", "C", "C", "C", "C", "C", "C", "C", "C", "C", "C", "C", "C", "C", "C", "C", "C", "C", "C", "C", "C", "C", "C", "C", "C", "C", "C", "C", "C", "C", "C", "C", "C", "C", "C", "C", "C", "C", "C", "C", "C", "C", "C", "C", "C", "C", "C", "C", "C", "C", "C", "C", "C", "C", "C", "C", "C", "C", "C", "C", "C", "C", "C", "C", "C", "C", "C", "C", "C", "C", "C", "Cu", "Cu", "Cu", "Cu", "Au", "Au", "Au", "Au", "Cu", "Cu", "Au", "Au", "Cu", "Cu", "Au", "Au", "Cu", "Cu", "Au", "Au", "Cu", "Cu"], "cartesian_positions_angstrom": [[-2.526, 0.763, -12.712], [-6.302, 2.944, -12.712], [-2.529, 2.988, -10.789], [-6.305, 0.807, -10.79], [-3.79, 0.81, -10.446], [-0.013, 2.99, -10.446], [-5.048, 2.989, -10.448], [-1.271, 0.808, -10.45], [-5.029, 2.91, -8.452], [-1.258, 0.726, -8.454], [-3.78, 0.734, -8.457], [-2.514, 2.914, -8.439], [-0.004, 2.906, -8.457], [-6.292, 0.728, -8.438], [-6.297, 3.633, -8.007], [-2.517, 1.458, -8.007], [-5.037, 1.456, -7.998], [-3.771, 3.641, -8.006], [0.001, 1.452, -8.007], [-1.256, 3.635, -7.998], [-3.774, 3.634, -6.417], [-2.512, 1.459, -6.417], [-5.038, 1.453, -6.416], [-7.55, 1.451, -6.417], [-6.297, 3.639, -6.416], [-1.262, 3.633, -6.417], [-7.556, 0.0, -5.912], [-1.255, 2.182, -5.912], [-3.774, 2.18, -5.918], [-6.294, 2.181, -5.916], [-2.517, 4.363, -5.915], [-5.037, -0.001, -5.915], [0.001, -0.001, -4.365], [-2.517, 4.364, -4.367], [-3.776, 2.18, -4.371], [-6.293, 2.183, -4.367], [-1.26, 2.18, -4.365], [-5.035, -0.002, -4.368], [-3.777, 0.727, -3.856], [-5.033, 2.907, -3.855], [-1.257, 0.727, -3.855], [-2.519, 2.909, -3.856], [-6.293, 0.728, -3.857], [-7.554, 2.906, -3.855], [-3.777, 0.727, -2.313], [-5.036, 2.907, -2.313], [-1.259, 0.727, -2.313], [-2.518, 2.907, -2.313], [-6.294, 0.727, -2.313], [-7.553, 2.907, -2.313], [-2.518, 1.454, -1.799], [-3.777, 3.634, -1.799], [0.0, 1.454, -1.799], [-1.259, 3.634, -1.799], [-5.036, 1.454, -1.799], [-6.294, 3.634, -1.799], [-2.518, 1.454, -0.257], [-3.777, 3.634, -0.257], [0.0, 1.454, -0.257], [-1.259, 3.634, -0.257], [-5.036, 1.454, -0.257], [-6.294, 3.634, -0.257], [-1.259, 2.18, 0.257], [-2.518, 4.361, 0.257], [-6.294, 2.18, 0.257], [0.0, 4.361, 0.257], [-3.777, 2.18, 0.257], [-5.036, 4.361, 0.257], [-1.259, 2.18, 1.799], [-2.518, 4.361, 1.799], [-6.294, 2.18, 1.799], [0.0, 4.361, 1.799], [-3.777, 2.18, 1.799], [-5.036, 4.361, 1.799], [0.0, 2.907, 2.313], [-1.259, 0.727, 2.313], [-5.036, 2.907, 2.313], [-6.294, 0.727, 2.313], [-2.518, 2.907, 2.313], [-3.777, 0.727, 2.313], [0.002, 2.908, 3.854], [-1.261, 0.728, 3.855], [-5.037, 2.906, 3.855], [-6.293, 0.728, 3.856], [-2.519, 2.906, 3.857], [-3.778, 0.729, 3.855], [-6.294, 3.634, 4.368], [-0.001, 1.454, 4.366], [-1.257, 3.635, 4.365], [-5.035, 1.454, 4.372], [-3.779, 3.636, 4.364], [-2.519, 1.453, 4.373], [-3.775, 3.638, 5.912], [-6.297, 3.631, 5.916], [-7.554, 1.455, 5.914], [-2.52, 1.452, 5.921], [-1.254, 3.634, 5.914], [-5.034, 1.452, 5.92], [-2.514, -0.006, 6.418], [-1.262, 2.182, 6.419], [-3.775, 2.187, 6.421], [-5.039, -0.002, 6.418], [-6.294, 2.175, 6.419], [-7.549, 4.365, 6.422], [-2.514, 0.002, 8.008], [-1.258, 2.186, 8.003], [-5.031, 0.004, 8.003], [-6.294, 2.179, 8.008], [-3.78, 2.186, 8.009], [0.002, 4.365, 8.01], [-6.288, 0.729, 8.441], [-2.516, 2.911, 8.44], [-1.257, 0.737, 8.456], [-7.549, 2.908, 8.458], [-5.04, 2.917, 8.457], [-3.77, 0.729, 8.458], [-0.004, 2.905, 10.452], [-3.78, 0.726, 10.452], [-5.042, 2.902, 10.453], [-1.265, 0.722, 10.453], [-6.299, 0.724, 10.799], [-2.522, 2.905, 10.799], [-0.636, 3.955, 12.725], [-4.413, 1.774, 12.725], [-6.928, 1.768, 13.332], [-3.151, 3.949, 13.332], [-5.677, 3.963, 14.202], [-1.901, 1.783, 14.201], [-0.642, 3.98, 15.294], [-4.418, 1.799, 15.294], [-6.934, 1.811, 16.064], [-3.157, 3.991, 16.064], [-1.882, 1.812, 16.817], [-5.659, 3.993, 16.818], [-8.148, 3.988, 17.911], [-4.372, 1.808, 17.911], [-3.104, 3.981, 18.79], [-6.881, 1.801, 18.789]]}}, {"contact_face": "(001)", "contact_strains_percent": [6.8, 2.8], "area_angstrom2": 27.4, "formula": "C90Au15Cu12", "electron_barrier_eV": 3.74, "hole_barrier_eV": 1.55, "interface_energy_J_per_m2": 4.58, "k_mesh": [6, 4, 1], "largest_force_eV_per_angstrom": 0.299, "relaxation_settled": true, "thickest_mixed_layer_angstrom": 0.0, "contact_atoms": 27, "contact_atoms_over_3.6_angstrom_from_the_semiconductors": 21, "structure_from_the_learned_potential": {"lattice_angstrom": [[0.0, 4.361, 0.0], [-6.294, -2.18, 0.0], [-1.253, -2.306, 33.846]], "species": ["Au", "Au", "Au", "Cu", "Cu", "Cu", "Au", "Au", "Au", "C", "C", "C", "C", "C", "C", "C", "C", "C", "C", "C", "C", "C", "C", "C", "C", "C", "C", "C", "C", "C", "C", "C", "C", "C", "C", "C", "C", "C", "C", "C", "C", "C", "C", "C", "C", "C", "C", "C", "C", "C", "C", "C", "C", "C", "C", "C", "C", "C", "C", "C", "C", "C", "C", "C", "C", "C", "C", "C", "C", "C", "C", "C", "C", "C", "C", "C", "C", "C", "C", "C", "C", "C", "C", "C", "C", "C", "C", "C", "C", "C", "C", "C", "C", "C", "C", "C", "C", "C", "C", "Au", "Au", "Au", "Cu", "Cu", "Cu", "Au", "Au", "Au", "Cu", "Cu", "Cu", "Au", "Au", "Au", "Cu", "Cu", "Cu"], "cartesian_positions_angstrom": [[-1.26, 2.965, -13.826], [-5.43, -1.404, -13.689], [-3.384, 0.777, -13.69], [-5.605, 0.773, -12.171], [-3.21, 2.955, -12.168], [-1.262, 0.784, -12.157], [-5.372, -1.411, -10.682], [-3.449, 0.77, -10.682], [-1.261, 2.946, -10.424], [-5.052, -1.442, -8.51], [-3.765, 0.737, -8.506], [-2.484, 2.913, -8.453], [-0.046, 2.916, -8.452], [-1.264, 0.723, -8.313], [-5.046, 1.459, -8.07], [-3.773, -0.72, -8.066], [-0.011, 1.459, -8.017], [-2.514, 1.461, -8.017], [-1.266, 3.644, -7.943], [-3.779, -0.726, -6.436], [-5.045, 1.46, -6.435], [0.004, 1.462, -6.402], [-2.523, 1.458, -6.399], [-1.265, 3.64, -6.376], [-5.032, 0.009, -5.927], [-3.785, 2.184, -5.926], [-6.297, -2.174, -5.902], [-2.531, 0.001, -5.902], [-1.259, 2.183, -5.898], [-5.035, 0.003, -4.376], [-3.784, 2.183, -4.372], [-6.293, -2.176, -4.362], [-1.26, 2.176, -4.364], [-2.523, 0.002, -4.359], [-5.039, -1.448, -3.854], [-2.521, 2.904, -3.853], [-3.78, 0.73, -3.854], [0.001, 2.91, -3.855], [-1.262, 0.731, -3.846], [-5.036, -1.454, -2.313], [-2.518, 2.907, -2.313], [-3.777, 0.727, -2.313], [0.0, 2.907, -2.313], [-1.259, 0.727, -2.313], [-3.777, -0.727, -1.799], [-1.259, 3.634, -1.799], [-2.518, 1.454, -1.799], [-5.036, 1.454, -1.799], [0.0, 1.454, -1.799], [-3.777, -0.727, -0.257], [-1.259, 3.634, -0.257], [-2.518, 1.454, -0.257], [-5.036, 1.454, -0.257], [0.0, 1.454, -0.257], [-2.518, 0.0, 0.257], [0.0, 4.361, 0.257], [-1.259, 2.18, 0.257], [-3.777, 2.18, 0.257], [-5.036, 0.0, 0.257], [-2.518, 0.0, 1.799], [0.0, 4.361, 1.799], [-1.259, 2.18, 1.799], [-3.777, 2.18, 1.799], [-5.036, 0.0, 1.799], [-1.259, 0.727, 2.313], [-5.036, -1.454, 2.313], [0.0, 2.907, 2.313], [-2.518, 2.907, 2.313], [-3.777, 0.727, 2.313], [-1.259, 0.73, 3.857], [-5.039, -1.453, 3.854], [-0.001, 2.908, 3.852], [-2.523, 2.908, 3.847], [-3.778, 0.732, 3.854], [-3.783, -0.723, 4.361], [-2.518, 1.458, 4.365], [-5.041, 1.455, 4.369], [-1.259, 3.636, 4.359], [-6.294, -0.728, 4.374], [-2.518, 1.46, 5.896], [-3.794, -0.717, 5.902], [-1.26, 3.634, 5.898], [-5.038, 1.459, 5.925], [-6.291, -0.732, 5.928], [-2.523, 0.002, 6.377], [-1.255, 2.181, 6.396], [-3.776, 2.186, 6.402], [-5.044, 0.01, 6.434], [-0.009, -0.003, 6.437], [-2.522, -0.004, 7.94], [-1.272, 2.186, 8.012], [-3.774, 2.187, 8.012], [-5.036, -0.003, 8.057], [-6.301, -2.179, 8.067], [-2.522, 2.917, 8.312], [-3.746, 0.726, 8.444], [-1.299, 0.732, 8.443], [-0.018, 2.899, 8.504], [-5.023, -1.459, 8.508], [-2.514, 0.66, 10.421], [-0.334, 2.846, 10.677], [-4.7, -1.515, 10.679], [-2.515, 2.819, 12.156], [-0.562, 0.657, 12.165], [-4.466, 0.658, 12.163], [-0.39, 2.835, 13.687], [-4.638, -1.526, 13.687], [-2.514, 0.645, 13.82], [-0.388, 0.653, 15.343], [-4.64, 0.653, 15.343], [-2.514, 2.828, 15.323], [-0.432, 2.833, 16.922], [-4.595, -1.528, 16.922], [-2.514, 0.651, 16.92], [-0.388, 0.651, 18.5], [-4.64, 0.651, 18.5], [-2.514, 2.836, 18.52]]}, "structure_relaxed_in_r2scan": {"lattice_angstrom": [[0.0, 4.361, 0.0], [-6.294, -2.18, 0.0], [-1.25, -2.361, 33.787]], "species": ["Au", "Au", "Au", "Cu", "Cu", "Cu", "Au", "Au", "Au", "C", "C", "C", "C", "C", "C", "C", "C", "C", "C", "C", "C", "C", "C", "C", "C", "C", "C", "C", "C", "C", "C", "C", "C", "C", "C", "C", "C", "C", "C", "C", "C", "C", "C", "C", "C", "C", "C", "C", "C", "C", "C", "C", "C", "C", "C", "C", "C", "C", "C", "C", "C", "C", "C", "C", "C", "C", "C", "C", "C", "C", "C", "C", "C", "C", "C", "C", "C", "C", "C", "C", "C", "C", "C", "C", "C", "C", "C", "C", "C", "C", "C", "C", "C", "C", "C", "C", "C", "C", "C", "Au", "Au", "Au", "Cu", "Cu", "Cu", "Au", "Au", "Au", "Cu", "Cu", "Cu", "Au", "Au", "Au", "Cu", "Cu", "Cu"], "cartesian_positions_angstrom": [[-1.264, 2.993, -13.811], [-5.431, -1.356, -13.672], [-3.391, 0.821, -13.674], [-5.606, 0.819, -12.144], [-3.214, 2.99, -12.14], [-1.266, 0.827, -12.148], [-5.406, -1.374, -10.673], [-3.418, 0.803, -10.674], [-1.259, 3.046, -10.408], [-5.047, -1.455, -8.518], [-3.767, 0.724, -8.517], [-2.48, 2.901, -8.452], [-0.041, 2.9, -8.447], [-1.261, 0.709, -8.298], [-5.044, 1.446, -8.072], [-3.77, -0.735, -8.072], [-0.008, 1.447, -8.017], [-2.513, 1.448, -8.019], [-1.261, 3.635, -7.929], [-3.777, -0.735, -6.45], [-5.04, 1.448, -6.449], [-0.001, 1.456, -6.406], [-2.52, 1.454, -6.406], [-1.261, 3.639, -6.373], [-5.032, -0.0, -5.934], [-3.783, 2.177, -5.932], [-6.293, -2.179, -5.909], [-2.525, -0.001, -5.909], [-1.26, 2.178, -5.9], [-5.034, -0.0, -4.376], [-3.782, 2.18, -4.374], [-6.29, -2.178, -4.365], [-1.259, 2.177, -4.361], [-2.525, 0.001, -4.365], [-5.035, -1.451, -3.856], [-2.521, 2.906, -3.856], [-3.78, 0.728, -3.857], [0.003, 2.907, -3.857], [-1.26, 0.726, -3.852], [-5.036, -1.454, -2.313], [-2.518, 2.907, -2.313], [-3.777, 0.727, -2.313], [0.0, 2.907, -2.313], [-1.259, 0.727, -2.313], [-3.777, -0.727, -1.799], [-1.259, 3.634, -1.799], [-2.518, 1.454, -1.799], [-5.036, 1.454, -1.799], [0.0, 1.454, -1.799], [-3.777, -0.727, -0.257], [-1.259, 3.634, -0.257], [-2.518, 1.454, -0.257], [-5.036, 1.454, -0.257], [0.0, 1.454, -0.257], [-2.518, 0.0, 0.257], [0.0, 4.361, 0.257], [-1.259, 2.18, 0.257], [-3.777, 2.18, 0.257], [-5.036, 0.0, 0.257], [-2.518, 0.0, 1.799], [0.0, 4.361, 1.799], [-1.259, 2.18, 1.799], [-3.777, 2.18, 1.799], [-5.036, 0.0, 1.799], [-1.259, 0.727, 2.313], [-5.036, -1.454, 2.313], [0.0, 2.907, 2.313], [-2.518, 2.907, 2.313], [-3.777, 0.727, 2.313], [-1.255, 0.727, 3.858], [-5.037, -1.454, 3.858], [0.003, 2.906, 3.858], [-2.518, 2.91, 3.852], [-3.777, 0.73, 3.857], [-3.781, -0.725, 4.364], [-2.515, 1.458, 4.361], [-5.038, 1.454, 4.376], [-1.253, 3.633, 4.366], [-6.29, -0.728, 4.377], [-2.516, 1.458, 5.902], [-3.781, -0.726, 5.908], [-1.256, 3.63, 5.91], [-5.039, 1.459, 5.936], [-6.282, -0.727, 5.936], [-2.517, -0.003, 6.374], [-1.253, 2.176, 6.407], [-3.774, 2.181, 6.409], [-5.03, 0.011, 6.45], [-0.006, 0.005, 6.451], [-2.519, -0.001, 7.929], [-1.266, 2.187, 8.019], [-3.77, 2.187, 8.021], [-5.03, 0.011, 8.073], [-6.298, -2.167, 8.074], [-2.518, 2.926, 8.301], [-3.739, 0.734, 8.451], [-1.299, 0.734, 8.45], [-0.013, 2.914, 8.519], [-5.022, -1.448, 8.524], [-2.517, 0.586, 10.41], [-0.359, 2.83, 10.679], [-4.668, -1.535, 10.68], [-2.513, 2.803, 12.154], [-0.566, 0.643, 12.148], [-4.465, 0.633, 12.15], [-0.388, 2.811, 13.681], [-4.642, -1.552, 13.679], [-2.515, 0.638, 13.82], [-0.39, 0.634, 15.321], [-4.638, 0.635, 15.322], [-2.516, 2.819, 15.315], [-0.43, 2.815, 16.898], [-4.6, -1.542, 16.9], [-2.515, 0.637, 16.898], [-0.392, 0.638, 18.475], [-4.638, 0.639, 18.475], [-2.513, 2.814, 18.482]]}}, {"contact_face": "(100)", "contact_strains_percent": [-0.1, -4.5], "area_angstrom2": 38.4, "formula": "C126Au20Cu16", "electron_barrier_eV": 3.78, "hole_barrier_eV": 1.52, "interface_energy_J_per_m2": 4.62, "k_mesh": [6, 6, 1], "largest_force_eV_per_angstrom": 0.173, "relaxation_settled": true, "thickest_mixed_layer_angstrom": 0.0, "contact_atoms": 36, "contact_atoms_over_3.6_angstrom_from_the_semiconductors": 28, "structure_from_the_learned_potential": {"lattice_angstrom": [[-1.259, 6.541, 0.0], [-5.035, -4.361, 0.0], [2.09, -0.5, 33.135]], "species": ["Au", "Au", "Au", "Au", "Cu", "Cu", "Cu", "Cu", "Au", "Au", "Au", "Au", "C", "C", "C", "C", "C", "C", "C", "C", "C", "C", "C", "C", "C", "C", "C", "C", "C", "C", "C", "C", "C", "C", "C", "C", "C", "C", "C", "C", "C", "C", "C", "C", "C", "C", "C", "C", "C", "C", "C", "C", "C", "C", "C", "C", "C", "C", "C", "C", "C", "C", "C", "C", "C", "C", "C", "C", "C", "C", "C", "C", "C", "C", "C", "C", "C", "C", "C", "C", "C", "C", "C", "C", "C", "C", "C", "C", "C", "C", "C", "C", "C", "C", "C", "C", "C", "C", "C", "C", "C", "C", "C", "C", "C", "C", "C", "C", "C", "C", "C", "C", "C", "C", "C", "C", "C", "C", "C", "C", "C", "C", "C", "C", "C", "C", "C", "C", "C", "C", "C", "C", "C", "C", "C", "C", "C", "C", "Au", "Au", "Au", "Au", "Cu", "Cu", "Cu", "Cu", "Au", "Au", "Au", "Au", "Cu", "Cu", "Cu", "Cu", "Au", "Au", "Au", "Au", "Cu", "Cu", "Cu", "Cu"], "cartesian_positions_angstrom": [[-1.844, -0.383, -13.624], [-5.274, 2.366, -13.53], [-4.711, -0.953, -13.531], [-2.475, 2.886, -13.536], [-2.889, -2.174, -12.076], [-1.394, 4.878, -12.076], [-3.561, 0.894, -12.074], [-0.809, 1.409, -12.073], [-2.48, 2.889, -10.673], [-5.222, 2.444, -10.636], [-4.779, -1.018, -10.627], [-1.862, -0.381, -10.418], [-2.504, 2.901, -8.497], [-5.036, 2.889, -8.494], [-5.015, -1.444, -8.482], [-2.497, -1.431, -8.449], [-1.27, 0.696, -8.454], [-3.782, 0.718, -8.344], [-1.257, 5.084, -8.341], [-5.032, -2.918, -8.059], [-3.767, 3.631, -8.058], [-2.522, 1.442, -8.033], [-5.032, 1.439, -8.024], [-1.25, 3.633, -8.023], [-3.767, -0.723, -7.99], [-1.244, -0.734, -7.947], [-3.776, 3.629, -6.43], [-5.041, -2.912, -6.43], [-1.257, 3.633, -6.408], [-2.512, 1.452, -6.405], [-3.768, -0.734, -6.393], [-5.033, 1.448, -6.387], [-1.254, -0.73, -6.384], [-1.254, 2.179, -5.923], [-3.778, -2.193, -5.921], [-3.774, 2.177, -5.923], [-2.522, 4.357, -5.909], [-6.29, 2.179, -5.911], [-2.509, -0.003, -5.901], [-5.03, -0.01, -5.9], [-3.768, -2.19, -4.367], [-1.253, 2.175, -4.365], [-2.515, 4.348, -4.364], [-3.776, 2.181, -4.367], [-5.032, -4.359, -4.361], [-2.517, -0.002, -4.356], [-5.036, -0.005, -4.36], [-5.025, -1.458, -3.856], [-1.258, 5.083, -3.856], [-3.78, 0.722, -3.849], [-5.034, 2.907, -3.845], [-1.255, 0.724, -3.844], [-2.513, 2.901, -3.849], [-2.512, -1.463, -3.854], [-5.036, -1.454, -2.313], [-1.259, 5.088, -2.313], [-3.777, 0.727, -2.313], [-5.036, 2.907, -2.313], [-1.259, 0.727, -2.313], [-2.518, 2.907, -2.313], [-2.518, -1.454, -2.313], [-3.777, -0.727, -1.799], [-5.036, 1.454, -1.799], [-2.518, 1.454, -1.799], [-3.777, 3.634, -1.799], [-5.036, -2.907, -1.799], [-1.259, 3.634, -1.799], [-1.259, -0.727, -1.799], [-3.777, -0.727, -0.257], [-5.036, 1.454, -0.257], [-2.518, 1.454, -0.257], [-3.777, 3.634, -0.257], [-5.036, -2.907, -0.257], [-1.259, 3.634, -0.257], [-1.259, -0.727, -0.257], [-2.518, 0.0, 0.257], [-3.777, 2.18, 0.257], [-1.259, 2.18, 0.257], [-2.518, 4.361, 0.257], [-3.777, -2.18, 0.257], [-5.036, 0.0, 0.257], [-1.259, 6.541, 0.257], [-2.518, 0.0, 1.799], [-3.777, 2.18, 1.799], [-1.259, 2.18, 1.799], [-2.518, 4.361, 1.799], [-3.777, -2.18, 1.799], [-5.036, 0.0, 1.799], [-1.259, 6.541, 1.799], [-1.259, 0.727, 2.313], [-2.518, 2.907, 2.313], [-5.036, -1.454, 2.313], [-1.259, 5.088, 2.313], [-2.518, -1.454, 2.313], [-3.777, 0.727, 2.313], [-5.036, 2.907, 2.313], [-1.26, 0.728, 3.849], [-2.514, 2.909, 3.853], [-5.033, -1.453, 3.853], [-1.263, 5.085, 3.85], [-2.518, -1.452, 3.853], [-3.784, 0.722, 3.848], [-5.035, 2.903, 3.854], [-3.773, 3.638, 4.358], [-5.034, -2.907, 4.364], [-2.524, 1.45, 4.355], [-1.262, -0.727, 4.36], [-3.775, -0.727, 4.365], [-5.04, 1.444, 4.362], [-1.257, 3.636, 4.367], [-2.514, 1.451, 5.898], [-3.775, 3.637, 5.906], [-5.034, -2.904, 5.909], [-5.037, 1.448, 5.91], [-1.259, -0.73, 5.916], [-3.774, -0.72, 5.922], [-1.257, 3.641, 5.927], [-3.778, 2.177, 6.381], [0.003, 0.002, 6.395], [-1.261, 2.181, 6.397], [-2.515, 0.002, 6.421], [-3.775, -2.175, 6.415], [-5.03, 0.001, 6.443], [-2.519, 4.36, 6.438], [-3.784, 2.178, 7.942], [-1.265, 2.169, 7.994], [-6.297, 2.181, 8.028], [-3.784, -2.184, 8.03], [-2.508, 0.001, 8.044], [-2.52, 4.354, 8.063], [-5.034, 0.0, 8.073], [-5.031, 2.9, 8.337], [-1.249, 0.726, 8.354], [-2.538, 2.874, 8.453], [-3.758, 0.754, 8.454], [-5.054, -1.473, 8.494], [-2.524, -1.456, 8.504], [-1.254, 5.098, 8.505], [-3.212, 1.854, 10.422], [-5.312, -1.888, 10.633], [-1.097, 5.555, 10.643], [-2.573, -1.441, 10.68], [-1.505, 0.567, 12.071], [-4.251, 0.049, 12.072], [-2.167, 3.629, 12.084], [-4.928, 3.121, 12.088], [-2.583, -1.425, 13.539], [-6.081, 1.273, 13.536], [-5.383, -1.951, 13.537], [-3.216, 1.839, 13.629], [-4.324, -0.071, 15.08], [-4.963, 3.206, 15.071], [-2.109, 3.747, 15.079], [-1.467, 0.487, 15.071], [-3.213, 1.841, 16.586], [-2.587, -1.429, 16.558], [-6.049, 1.296, 16.553], [-5.417, -1.973, 16.582], [-4.3, -0.067, 18.071], [-4.941, 3.209, 18.059], [-2.122, 3.752, 18.061], [-1.503, 0.472, 18.071]]}, "structure_relaxed_in_r2scan": {"lattice_angstrom": [[-1.259, 6.541, 0.0], [-5.035, -4.361, 0.0], [2.072, -0.477, 33.158]], "species": ["Au", "Au", "Au", "Au", "Cu", "Cu", "Cu", "Cu", "Au", "Au", "Au", "Au", "C", "C", "C", "C", "C", "C", "C", "C", "C", "C", "C", "C", "C", "C", "C", "C", "C", "C", "C", "C", "C", "C", "C", "C", "C", "C", "C", "C", "C", "C", "C", "C", "C", "C", "C", "C", "C", "C", "C", "C", "C", "C", "C", "C", "C", "C", "C", "C", "C", "C", "C", "C", "C", "C", "C", "C", "C", "C", "C", "C", "C", "C", "C", "C", "C", "C", "C", "C", "C", "C", "C", "C", "C", "C", "C", "C", "C", "C", "C", "C", "C", "C", "C", "C", "C", "C", "C", "C", "C", "C", "C", "C", "C", "C", "C", "C", "C", "C", "C", "C", "C", "C", "C", "C", "C", "C", "C", "C", "C", "C", "C", "C", "C", "C", "C", "C", "C", "C", "C", "C", "C", "C", "C", "C", "C", "C", "Au", "Au", "Au", "Au", "Cu", "Cu", "Cu", "Cu", "Au", "Au", "Au", "Au", "Cu", "Cu", "Cu", "Cu", "Au", "Au", "Au", "Au", "Cu", "Cu", "Cu", "Cu"], "cartesian_positions_angstrom": [[-1.824, -0.404, -13.634], [-5.266, 2.334, -13.542], [-4.678, -0.96, -13.539], [-2.458, 2.869, -13.556], [-2.872, -2.202, -12.059], [-1.378, 4.844, -12.064], [-3.532, 0.881, -12.055], [-0.796, 1.41, -12.064], [-2.475, 2.866, -10.684], [-5.238, 2.398, -10.635], [-4.733, -1.003, -10.629], [-1.804, -0.416, -10.42], [-2.517, 2.915, -8.509], [-5.051, 2.905, -8.523], [-5.022, -1.42, -8.508], [-2.499, -1.414, -8.448], [-1.289, 0.704, -8.458], [-3.79, 0.738, -8.33], [-1.267, 5.103, -8.328], [-5.05, -2.899, -8.082], [-3.78, 3.644, -8.075], [-2.532, 1.461, -8.032], [-5.042, 1.457, -8.024], [-1.262, 3.643, -8.029], [-3.769, -0.712, -7.988], [-1.252, -0.721, -7.929], [-3.783, 3.637, -6.451], [-5.04, -2.906, -6.454], [-1.262, 3.63, -6.422], [-2.519, 1.454, -6.415], [-3.77, -0.731, -6.407], [-5.035, 1.445, -6.395], [-1.254, -0.725, -6.382], [-1.258, 2.178, -5.929], [-3.778, -2.185, -5.932], [-3.777, 2.181, -5.927], [-2.521, 4.357, -5.918], [-6.292, 2.184, -5.912], [-2.518, 0.001, -5.901], [-5.035, -0.006, -5.91], [-3.775, -2.186, -4.374], [-1.255, 2.178, -4.371], [-2.521, 4.35, -4.37], [-3.776, 2.181, -4.37], [-5.03, -4.357, -4.366], [-2.517, 0.001, -4.36], [-5.039, -0.003, -4.363], [-5.032, -1.457, -3.858], [-1.264, 5.087, -3.857], [-3.777, 0.726, -3.855], [-5.032, 2.906, -3.855], [-1.256, 0.727, -3.854], [-2.516, 2.902, -3.856], [-2.516, -1.457, -3.857], [-5.036, -1.454, -2.313], [-1.259, 5.088, -2.313], [-3.777, 0.727, -2.313], [-5.036, 2.907, -2.313], [-1.259, 0.727, -2.313], [-2.518, 2.907, -2.313], [-2.518, -1.454, -2.313], [-3.777, -0.727, -1.799], [-5.036, 1.454, -1.799], [-2.518, 1.454, -1.799], [-3.777, 3.634, -1.799], [-5.036, -2.907, -1.799], [-1.259, 3.634, -1.799], [-1.259, -0.727, -1.799], [-3.777, -0.727, -0.257], [-5.036, 1.454, -0.257], [-2.518, 1.454, -0.257], [-3.777, 3.634, -0.257], [-5.036, -2.907, -0.257], [-1.259, 3.634, -0.257], [-1.259, -0.727, -0.257], [-2.518, 0.0, 0.257], [-3.777, 2.18, 0.257], [-1.259, 2.18, 0.257], [-2.518, 4.361, 0.257], [-3.777, -2.18, 0.257], [-5.036, 0.0, 0.257], [-1.259, 6.541, 0.257], [-2.518, 0.0, 1.799], [-3.777, 2.18, 1.799], [-1.259, 2.18, 1.799], [-2.518, 4.361, 1.799], [-3.777, -2.18, 1.799], [-5.036, 0.0, 1.799], [-1.259, 6.541, 1.799], [-1.259, 0.727, 2.313], [-2.518, 2.907, 2.313], [-5.036, -1.454, 2.313], [-1.259, 5.088, 2.313], [-2.518, -1.454, 2.313], [-3.777, 0.727, 2.313], [-5.036, 2.907, 2.313], [-1.26, 0.727, 3.855], [-2.517, 2.909, 3.857], [-5.037, -1.45, 3.858], [-1.26, 5.087, 3.855], [-2.521, -1.452, 3.856], [-3.779, 0.727, 3.854], [-5.035, 2.909, 3.857], [-3.774, 3.64, 4.368], [-5.035, -2.904, 4.363], [-2.519, 1.452, 4.361], [-1.26, -0.73, 4.366], [-3.779, -0.725, 4.37], [-5.04, 1.45, 4.364], [-1.259, 3.638, 4.373], [-2.518, 1.451, 5.901], [-3.776, 3.637, 5.915], [-5.036, -2.903, 5.911], [-5.039, 1.45, 5.911], [-1.261, -0.73, 5.923], [-3.777, -0.726, 5.928], [-1.257, 3.64, 5.931], [-3.783, 2.178, 6.379], [-0.004, 0.006, 6.395], [-1.266, 2.185, 6.405], [-2.517, -0.002, 6.416], [-3.774, -2.178, 6.423], [-5.03, -0.002, 6.454], [-2.513, 4.357, 6.45], [-3.782, 2.174, 7.927], [-1.266, 2.166, 7.987], [-6.287, 2.178, 8.025], [-3.773, -2.19, 8.03], [-2.505, -0.006, 8.034], [-2.515, 4.35, 8.074], [-5.024, -0.007, 8.082], [-5.025, 2.891, 8.326], [-1.245, 0.715, 8.332], [-2.536, 2.866, 8.447], [-3.749, 0.75, 8.458], [-5.048, -1.487, 8.507], [-2.519, -1.46, 8.508], [-1.246, 5.091, 8.524], [-3.238, 1.868, 10.419], [-5.342, -1.911, 10.627], [-1.06, 5.589, 10.638], [-2.563, -1.422, 10.684], [-1.509, 0.567, 12.051], [-4.243, 0.036, 12.062], [-2.167, 3.648, 12.062], [-4.922, 3.144, 12.066], [-2.582, -1.422, 13.556], [-6.069, 1.293, 13.542], [-5.398, -1.956, 13.539], [-3.217, 1.848, 13.634], [-4.323, -0.071, 15.064], [-4.965, 3.217, 15.078], [-2.101, 3.758, 15.066], [-1.469, 0.486, 15.08], [-3.219, 1.852, 16.585], [-2.582, -1.43, 16.572], [-6.043, 1.297, 16.572], [-5.422, -1.962, 16.585], [-4.297, -0.068, 18.078], [-4.94, 3.219, 18.093], [-2.126, 3.752, 18.091], [-1.499, 0.483, 18.078]]}}, {"contact_face": "(100)", "contact_strains_percent": [1.2, -3.0], "area_angstrom2": 49.4, "formula": "C162Au25Cu20", "electron_barrier_eV": 3.79, "hole_barrier_eV": 1.51, "interface_energy_J_per_m2": 4.63, "k_mesh": [4, 4, 1], "largest_force_eV_per_angstrom": 0.23, "relaxation_settled": true, "thickest_mixed_layer_angstrom": 0.0, "contact_atoms": 45, "contact_atoms_over_3.6_angstrom_from_the_semiconductors": 35, "structure_from_the_learned_potential": {"lattice_angstrom": [[-1.259, 6.541, 0.0], [-7.553, 0.0, 0.0], [2.879, -0.478, 32.752]], "species": ["Au", "Au", "Au", "Au", "Au", "Cu", "Cu", "Cu", "Cu", "Cu", "Au", "Au", "Au", "Au", "Au", "C", "C", "C", "C", "C", "C", "C", "C", "C", "C", "C", "C", "C", "C", "C", "C", "C", "C", "C", "C", "C", "C", "C", "C", "C", "C", "C", "C", "C", "C", "C", "C", "C", "C", "C", "C", "C", "C", "C", "C", "C", "C", "C", "C", "C", "C", "C", "C", "C", "C", "C", "C", "C", "C", "C", "C", "C", "C", "C", "C", "C", "C", "C", "C", "C", "C", "C", "C", "C", "C", "C", "C", "C", "C", "C", "C", "C", "C", "C", "C", "C", "C", "C", "C", "C", "C", "C", "C", "C", "C", "C", "C", "C", "C", "C", "C", "C", "C", "C", "C", "C", "C", "C", "C", "C", "C", "C", "C", "C", "C", "C", "C", "C", "C", "C", "C", "C", "C", "C", "C", "C", "C", "C", "C", "C", "C", "C", "C", "C", "C", "C", "C", "C", "C", "C", "C", "C", "C", "C", "C", "C", "C", "C", "C", "C", "C", "C", "C", "C", "C", "C", "C", "C", "C", "C", "C", "C", "C", "C", "C", "C", "C", "Au", "Au", "Au", "Au", "Au", "Cu", "Cu", "Cu", "Cu", "Cu", "Au", "Au", "Au", "Au", "Au", "Cu", "Cu", "Cu", "Cu", "Cu", "Au", "Au", "Au", "Au", "Au", "Cu", "Cu", "Cu", "Cu", "Cu"], "cartesian_positions_angstrom": [[-5.59, 3.799, -13.463], [-6.58, 1.166, -13.464], [-3.363, -0.083, -13.443], [-1.331, 5.117, -13.454], [-2.364, 2.536, -13.443], [-1.214, 0.559, -12.081], [-7.706, 3.124, -12.076], [-6.683, 5.715, -12.018], [-3.548, 4.514, -11.99], [-4.492, 1.894, -11.959], [-1.322, 5.097, -10.661], [-2.324, 2.585, -10.627], [-6.602, 1.088, -10.63], [-3.295, -0.035, -10.509], [-5.683, 3.816, -10.45], [-6.305, 0.736, -8.508], [-1.27, 5.087, -8.496], [-2.521, 2.896, -8.488], [-3.763, 0.693, -8.462], [-5.057, 2.935, -8.459], [-6.285, 5.059, -8.437], [-3.786, 5.121, -8.439], [-1.263, 0.734, -8.347], [-7.558, 2.911, -8.33], [-5.037, 1.453, -8.078], [-7.56, 5.813, -8.06], [-2.524, 5.825, -8.044], [-3.78, 3.65, -8.063], [-1.269, 3.633, -8.018], [-7.56, 1.452, -8.025], [-2.518, 1.453, -7.997], [-5.039, 5.8, -7.97], [-6.304, 3.629, -7.94], [-7.549, 5.809, -6.428], [-5.034, 1.456, -6.438], [-2.524, 1.451, -6.404], [-3.774, 3.637, -6.424], [-1.259, 3.639, -6.408], [-5.028, 5.813, -6.396], [-2.517, 5.812, -6.406], [-7.553, 1.455, -6.39], [-6.298, 3.633, -6.374], [-5.035, 0.003, -5.915], [-8.81, 6.536, -5.921], [-3.782, 2.181, -5.927], [-2.521, 4.36, -5.919], [-6.288, 2.178, -5.908], [-7.555, 4.363, -5.908], [-1.264, 2.182, -5.906], [-2.508, 0.001, -5.902], [-5.031, 4.357, -5.9], [-5.044, 0.001, -4.36], [-1.254, 6.538, -4.362], [-3.776, 2.178, -4.369], [-5.035, 4.36, -4.354], [-7.55, 4.366, -4.369], [-2.524, 4.368, -4.362], [-1.264, 2.18, -4.361], [-6.291, 2.181, -4.36], [-2.512, 0.002, -4.363], [-5.03, 2.906, -3.851], [-6.293, 5.089, -3.85], [-6.297, 0.732, -3.849], [-2.521, 2.914, -3.855], [-3.783, 5.093, -3.849], [-3.777, 0.723, -3.856], [-7.557, 2.911, -3.854], [-1.257, 5.083, -3.854], [-1.255, 0.725, -3.85], [-5.036, 2.907, -2.313], [-6.294, 5.088, -2.313], [-6.294, 0.727, -2.313], [-2.518, 2.907, -2.313], [-3.777, 5.088, -2.313], [-3.777, 0.727, -2.313], [-7.553, 2.907, -2.313], [-1.259, 5.088, -2.313], [-1.259, 0.727, -2.313], [-3.777, 3.634, -1.799], [-5.036, 5.814, -1.799], [-5.036, 1.454, -1.799], [-1.259, 3.634, -1.799], [-2.518, 5.814, -1.799], [-2.518, 1.454, -1.799], [-6.294, 3.634, -1.799], [-7.553, 5.814, -1.799], [-7.553, 1.454, -1.799], [-3.777, 3.634, -0.257], [-5.036, 5.814, -0.257], [-5.036, 1.454, -0.257], [-1.259, 3.634, -0.257], [-2.518, 5.814, -0.257], [-2.518, 1.454, -0.257], [-6.294, 3.634, -0.257], [-7.553, 5.814, -0.257], [-7.553, 1.454, -0.257], [-2.518, 4.361, 0.257], [-3.777, 6.541, 0.257], [-3.777, 2.18, 0.257], [-7.553, 4.361, 0.257], [-1.259, 6.541, 0.257], [-1.259, 2.18, 0.257], [-5.036, 4.361, 0.257], [-6.294, 6.541, 0.257], [-6.294, 2.18, 0.257], [-2.518, 4.361, 1.799], [-3.777, 6.541, 1.799], [-3.777, 2.18, 1.799], [-7.553, 4.361, 1.799], [-1.259, 6.541, 1.799], [-1.259, 2.18, 1.799], [-5.036, 4.361, 1.799], [-6.294, 6.541, 1.799], [-6.294, 2.18, 1.799], [-1.259, 5.088, 2.313], [-1.259, 0.727, 2.313], [-2.518, 2.907, 2.313], [-6.294, 5.088, 2.313], [-6.294, 0.727, 2.313], [-7.553, 2.907, 2.313], [-3.777, 5.088, 2.313], [-3.777, 0.727, 2.313], [-5.036, 2.907, 2.313], [-1.258, 5.092, 3.855], [-1.259, 0.735, 3.847], [-2.514, 2.908, 3.855], [-6.29, 5.093, 3.851], [-6.291, 0.727, 3.853], [-7.554, 2.912, 3.854], [-3.778, 5.092, 3.849], [-3.775, 0.73, 3.853], [-5.036, 2.912, 3.849], [-7.553, 1.455, 4.358], [-6.294, 3.642, 4.362], [-2.52, 5.822, 4.358], [-2.516, 1.456, 4.365], [-5.035, 5.819, 4.368], [-5.032, 1.457, 4.37], [-7.549, 5.811, 4.368], [-3.775, 3.635, 4.36], [-1.256, 3.639, 4.369], [-7.558, 1.461, 5.905], [-6.302, 3.642, 5.911], [-2.514, 5.821, 5.905], [-3.776, 3.642, 5.906], [-5.037, 1.457, 5.916], [-2.514, 1.466, 5.923], [-7.55, 5.816, 5.921], [-5.032, 5.826, 5.922], [-1.256, 3.642, 5.928], [-6.295, 2.187, 6.386], [-5.04, 4.368, 6.389], [0.006, 0.01, 6.4], [-2.516, 4.367, 6.413], [-3.779, 2.189, 6.408], [-2.512, 0.01, 6.411], [-1.258, 2.186, 6.432], [-5.037, 0.006, 6.427], [-7.555, 4.366, 6.436], [-6.297, 2.193, 7.954], [-0.008, 0.016, 7.966], [-2.53, 4.372, 8.001], [-3.781, 2.188, 8.02], [-5.037, 4.364, 8.024], [-3.78, 6.528, 8.045], [-5.036, 0.009, 8.053], [-1.262, 2.174, 8.072], [-7.563, 4.363, 8.072], [-5.045, 2.912, 8.342], [-3.788, 5.08, 8.361], [-6.313, 0.757, 8.429], [-1.256, 0.699, 8.448], [-1.282, 5.124, 8.46], [-7.541, 2.89, 8.476], [-2.527, 2.928, 8.486], [-3.774, 0.731, 8.496], [-6.294, 5.085, 8.498], [-6.929, 2.047, 10.464], [-1.792, 5.906, 10.487], [-2.742, 3.253, 10.621], [-6.01, 4.748, 10.629], [-3.743, 0.733, 10.66], [-8.134, 3.976, 11.947], [-1.515, 1.332, 11.985], [-5.937, 0.124, 12.012], [-3.839, 5.282, 12.083], [-4.896, 2.718, 12.088], [-2.688, 3.309, 13.443], [-3.727, 0.727, 13.452], [-1.697, 5.934, 13.446], [-6.036, 4.682, 13.459], [-7.028, 2.054, 13.456], [-5.88, 0.103, 14.931], [-1.584, 1.349, 14.922], [-4.868, 2.701, 14.917], [-8.141, 4.0, 14.936], [-3.855, 5.281, 14.912], [-6.005, 4.657, 16.379], [-1.72, 5.957, 16.378], [-3.729, 0.715, 16.37], [-7.012, 2.046, 16.387], [-2.722, 3.326, 16.362], [-5.878, 0.087, 17.839], [-1.592, 1.375, 17.818], [-4.865, 2.669, 17.831], [-8.148, 4.021, 17.832], [-3.855, 5.271, 17.819]]}, "structure_relaxed_in_r2scan": {"lattice_angstrom": [[-1.259, 6.541, 0.0], [-7.553, 0.0, 0.0], [2.888, -0.45, 32.767]], "species": ["Au", "Au", "Au", "Au", "Au", "Cu", "Cu", "Cu", "Cu", "Cu", "Au", "Au", "Au", "Au", "Au", "C", "C", "C", "C", "C", "C", "C", "C", "C", "C", "C", "C", "C", "C", "C", "C", "C", "C", "C", "C", "C", "C", "C", "C", "C", "C", "C", "C", "C", "C", "C", "C", "C", "C", "C", "C", "C", "C", "C", "C", "C", "C", "C", "C", "C", "C", "C", "C", "C", "C", "C", "C", "C", "C", "C", "C", "C", "C", "C", "C", "C", "C", "C", "C", "C", "C", "C", "C", "C", "C", "C", "C", "C", "C", "C", "C", "C", "C", "C", "C", "C", "C", "C", "C", "C", "C", "C", "C", "C", "C", "C", "C", "C", "C", "C", "C", "C", "C", "C", "C", "C", "C", "C", "C", "C", "C", "C", "C", "C", "C", "C", "C", "C", "C", "C", "C", "C", "C", "C", "C", "C", "C", "C", "C", "C", "C", "C", "C", "C", "C", "C", "C", "C", "C", "C", "C", "C", "C", "C", "C", "C", "C", "C", "C", "C", "C", "C", "C", "C", "C", "C", "C", "C", "C", "C", "C", "C", "C", "C", "C", "C", "C", "Au", "Au", "Au", "Au", "Au", "Cu", "Cu", "Cu", "Cu", "Cu", "Au", "Au", "Au", "Au", "Au", "Cu", "Cu", "Cu", "Cu", "Cu", "Au", "Au", "Au", "Au", "Au", "Cu", "Cu", "Cu", "Cu", "Cu"], "cartesian_positions_angstrom": [[-5.591, 3.783, -13.481], [-6.578, 1.153, -13.47], [-3.376, -0.097, -13.458], [-1.324, 5.099, -13.471], [-2.372, 2.514, -13.457], [-1.218, 0.543, -12.075], [-7.712, 3.102, -12.067], [-6.675, 5.688, -12.003], [-3.543, 4.52, -12.003], [-4.49, 1.872, -11.956], [-1.318, 5.087, -10.668], [-2.342, 2.562, -10.634], [-6.601, 1.092, -10.631], [-3.285, -0.075, -10.497], [-5.674, 3.786, -10.461], [-6.292, 0.734, -8.52], [-1.25, 5.078, -8.507], [-2.497, 2.881, -8.5], [-3.752, 0.689, -8.479], [-5.04, 2.934, -8.477], [-6.274, 5.056, -8.429], [-3.772, 5.119, -8.424], [-1.242, 0.73, -8.317], [-7.538, 2.905, -8.32], [-5.023, 1.454, -8.087], [-7.543, 5.809, -8.062], [-2.503, 5.82, -8.039], [-3.762, 3.645, -8.069], [-1.25, 3.629, -8.016], [-7.549, 1.458, -8.026], [-2.512, 1.438, -7.984], [-5.036, 5.798, -7.959], [-6.295, 3.624, -7.945], [-7.547, 5.819, -6.443], [-5.027, 1.455, -6.455], [-2.527, 1.448, -6.407], [-3.771, 3.639, -6.436], [-1.256, 3.637, -6.416], [-5.038, 5.803, -6.402], [-2.516, 5.815, -6.406], [-7.556, 1.46, -6.389], [-6.296, 3.629, -6.383], [-5.034, 0.001, -5.926], [-8.811, 6.543, -5.924], [-3.78, 2.183, -5.927], [-2.515, 4.36, -5.923], [-6.286, 2.178, -5.913], [-7.553, 4.366, -5.913], [-1.265, 2.18, -5.911], [-2.516, -0.004, -5.908], [-5.031, 4.356, -5.903], [-5.04, 0.001, -4.37], [-1.252, 6.54, -4.368], [-3.777, 2.182, -4.37], [-5.03, 4.354, -4.36], [-7.554, 4.366, -4.368], [-2.515, 4.363, -4.367], [-1.259, 2.181, -4.364], [-6.291, 2.176, -4.363], [-2.516, -0.002, -4.364], [-5.033, 2.902, -3.853], [-6.292, 5.086, -3.857], [-6.293, 0.728, -3.853], [-2.517, 2.909, -3.858], [-3.774, 5.085, -3.852], [-3.778, 0.725, -3.86], [-7.552, 2.909, -3.857], [-1.256, 5.088, -3.856], [-1.254, 0.724, -3.857], [-5.036, 2.907, -2.313], [-6.294, 5.088, -2.313], [-6.294, 0.727, -2.313], [-2.518, 2.907, -2.313], [-3.777, 5.088, -2.313], [-3.777, 0.727, -2.313], [-7.553, 2.907, -2.313], [-1.259, 5.088, -2.313], [-1.259, 0.727, -2.313], [-3.777, 3.634, -1.799], [-5.036, 5.814, -1.799], [-5.036, 1.454, -1.799], [-1.259, 3.634, -1.799], [-2.518, 5.814, -1.799], [-2.518, 1.454, -1.799], [-6.294, 3.634, -1.799], [-7.553, 5.814, -1.799], [-7.553, 1.454, -1.799], [-3.777, 3.634, -0.257], [-5.036, 5.814, -0.257], [-5.036, 1.454, -0.257], [-1.259, 3.634, -0.257], [-2.518, 5.814, -0.257], [-2.518, 1.454, -0.257], [-6.294, 3.634, -0.257], [-7.553, 5.814, -0.257], [-7.553, 1.454, -0.257], [-2.518, 4.361, 0.257], [-3.777, 6.541, 0.257], [-3.777, 2.18, 0.257], [-7.553, 4.361, 0.257], [-1.259, 6.541, 0.257], [-1.259, 2.18, 0.257], [-5.036, 4.361, 0.257], [-6.294, 6.541, 0.257], [-6.294, 2.18, 0.257], [-2.518, 4.361, 1.799], [-3.777, 6.541, 1.799], [-3.777, 2.18, 1.799], [-7.553, 4.361, 1.799], [-1.259, 6.541, 1.799], [-1.259, 2.18, 1.799], [-5.036, 4.361, 1.799], [-6.294, 6.541, 1.799], [-6.294, 2.18, 1.799], [-1.259, 5.088, 2.313], [-1.259, 0.727, 2.313], [-2.518, 2.907, 2.313], [-6.294, 5.088, 2.313], [-6.294, 0.727, 2.313], [-7.553, 2.907, 2.313], [-3.777, 5.088, 2.313], [-3.777, 0.727, 2.313], [-5.036, 2.907, 2.313], [-1.259, 5.09, 3.859], [-1.257, 0.73, 3.853], [-2.515, 2.906, 3.858], [-6.294, 5.088, 3.854], [-6.294, 0.727, 3.858], [-7.555, 2.909, 3.854], [-3.778, 5.087, 3.856], [-3.777, 0.726, 3.855], [-5.034, 2.909, 3.857], [-7.555, 1.459, 4.363], [-6.297, 3.638, 4.366], [-2.52, 5.818, 4.365], [-2.517, 1.451, 4.368], [-5.038, 5.816, 4.367], [-5.033, 1.451, 4.368], [-7.55, 5.812, 4.37], [-3.773, 3.632, 4.366], [-1.256, 3.634, 4.373], [-7.557, 1.458, 5.904], [-6.299, 3.635, 5.918], [-2.516, 5.818, 5.907], [-3.77, 3.635, 5.911], [-5.031, 1.449, 5.915], [-2.518, 1.451, 5.925], [-7.553, 5.817, 5.925], [-5.035, 5.814, 5.923], [-1.255, 3.632, 5.932], [-6.292, 2.182, 6.384], [-5.03, 4.357, 6.391], [0.004, 0.013, 6.401], [-2.51, 4.367, 6.408], [-3.774, 2.18, 6.418], [-2.517, -0.004, 6.408], [-1.263, 2.174, 6.44], [-5.039, -0.006, 6.445], [-7.559, 4.363, 6.455], [-6.291, 2.186, 7.95], [0.002, 0.015, 7.957], [-2.521, 4.376, 7.982], [-3.783, 2.185, 8.016], [-5.041, 4.354, 8.032], [-3.789, 6.531, 8.038], [-5.046, 0.004, 8.063], [-1.272, 2.17, 8.072], [-7.562, 4.36, 8.089], [-5.049, 2.906, 8.317], [-3.792, 5.08, 8.32], [-6.314, 0.754, 8.425], [-1.262, 0.693, 8.436], [-1.282, 5.124, 8.474], [-7.545, 2.879, 8.481], [-2.536, 2.935, 8.502], [-3.784, 0.734, 8.505], [-6.295, 5.082, 8.524], [-6.939, 2.072, 10.476], [-1.782, 5.935, 10.48], [-2.713, 3.279, 10.631], [-6.006, 4.75, 10.638], [-3.74, 0.752, 10.668], [-8.128, 3.995, 11.953], [-1.517, 1.321, 12.004], [-5.94, 0.156, 12.004], [-3.833, 5.298, 12.076], [-4.893, 2.74, 12.072], [-2.681, 3.329, 13.457], [-3.733, 0.744, 13.472], [-1.682, 5.944, 13.463], [-6.032, 4.692, 13.471], [-7.023, 2.066, 13.478], [-5.874, 0.099, 14.925], [-1.584, 1.369, 14.921], [-4.859, 2.711, 14.912], [-8.134, 4.003, 14.94], [-3.851, 5.312, 14.91], [-5.988, 4.66, 16.386], [-1.714, 5.967, 16.385], [-3.734, 0.733, 16.381], [-6.994, 2.043, 16.393], [-2.729, 3.35, 16.373], [-5.872, 0.081, 17.857], [-1.588, 1.392, 17.828], [-4.864, 2.682, 17.853], [-8.138, 4.024, 17.846], [-3.849, 5.297, 17.842]]}}], "run_times": ["structure search with the learned potential PET-MAD, 5 runs (117 to 207 atoms): 579 to 1,702 s each on 16 vCPUs (AMD EPYC).", "r²SCAN relaxation in our DFT code, 4 runs (117 to 207 atoms): 228 to 717 s each on 16 vCPUs (AMD EPYC, Intel Xeon).", "r²SCAN single point in our DFT code (138 atoms): 336 s on 16 vCPUs (AMD EPYC).", "r²SCAN single point in our DFT code, 3 runs (117 to 207 atoms): 88 to 405 s each on 16 vCPUs (AMD EPYC, Intel Xeon)."]}